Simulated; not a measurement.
{"formula": "SrIr2In9", "space_group": "P6/mmm", "property": "plasma frequency and Fermi velocity", "method": {"name": "r²SCAN", "program": "The DFT code and BoltzTraP2 26.3.1", "known_error": "In our tests on 28 metals, its plasma frequencies missed the measured ones by 13% in the median and were mostly too high, most of all in the magnets Fe and FeSn, at 1.7 and 2.6 times the measured."}, "notes": ["BoltzTraP2 interpolated the bands from 192 irreducible k-points. The sums over the Fermi surface are at 300 K, without spin–orbit coupling. The plasma frequency is Drude's, unscreened. All electrons are taken to have one mean free path λ, which isn't calculated. Correlations that make electrons heavier are left out."], "values": {"plasma_frequency_eV": 2.92, "rms_fermi_velocity_1e5_m_per_s": 6.87, "resistivity_times_mean_free_path_1e-16_ohm_m2": 41.5, "lowest_plasma_frequency_eV": 2.68, "highest_plasma_frequency_eV": 3.36, "resistivity_times_mean_free_path_along_best_axis_1e-16_ohm_m2": 32.7, "resistivity_times_mean_free_path_along_worst_axis_1e-16_ohm_m2": 48.0}, "structure": {"cell": {"a": 8.928, "c": 4.255}, "sites": [["Sr", "1a", 0, 0, 0], ["Ir", "2c", "1/3", "2/3", 0], ["In", "3f", 0.5, 0, 0], ["In", "6m", 0.2055, 0.411, 0.5]], "relaxed_in": "r²SCAN", "starting_structure": "a calculated one from the Alexandria database"}, "ground_state": {"method": "r²SCAN", "program": "dft", "energy_above_hull_meV_per_atom": 8, "magnetic_order": "none"}, "notes_on_the_results": {"notes": ["The plasma frequency is 2.68 eV in the ab plane and 3.36 along c, with a root mean square of 2.92. On their own k-mesh, these sums have 0.17 states per eV and atom at the Fermi level.", "The resistivity times λ is 48.0 × 10⁻¹⁶ Ω m² in the ab plane and 32.7 along c, with a harmonic mean of 41.5."]}, "run_times": {"this_property": ["r²SCAN single point with band energies (12 atoms, 225 k-points, bands at 36 k-points): 44 s on 4 vCPUs (Intel Xeon).", "r²SCAN single point with band energies, 4 runs (12 atoms, 225 k-points): from 16 s (bands at 90 k-points) to 32 s (bands at 320 k-points) on 16 vCPUs (Intel Xeon), summing to 96 s.", "BoltzTraP2, band interpolation and Boltzmann transport, 3 runs (12 atoms, 6 bands): from 5 s (90 irreducible k-points) to 9 s (36 irreducible k-points) on 4 vCPUs (AMD EPYC), summing to 21 s.", "Together these used 30 vCPU-minutes."]}}